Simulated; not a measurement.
{"formula": "Cs2Rb2RhO4", "space_group": "C2/m", "property": "band gap", "method": {"name": "HSE06, without phonons or spin–orbit coupling", "program": "dft", "known_error": "In our one test on a magnet of a 4d or 5d metal HSE06's gap was about 2 eV wider than the measured one, and in 44 magnetic insulators of 3d metals it missed by 0.7 eV on average."}, "notes": ["Whether the gap is direct is judged in the zone of the magnetic cell, which is twice as large as the crystal's primitive cell and folds its bands.", "The remaining notes are on the crystal's structure and ground state.", "r²SCAN can choose the wrong magnetic order, or give one to a crystal that really has none."], "caution": "The crystal's structure or ground state is in some doubt; see the notes after the results.", "values": {"band_gap_eV": 2.45, "gap_type": "indirect, but nearly direct", "least_direct_gap_eV": 2.48}, "structure": {"cell": {"a": 9.718, "b": 6.6, "c": 6.653, "beta": 104.42}, "sites": [["Cs", "4i", 0.1915, 0, 0.5905], ["Rb", "4i", 0.374, 0, 0.1306], ["Rh", "2a", 0, 0, 0], ["O", "8j", 0.0992, 0.2049, 0.1842]], "relaxed_in": "r²SCAN", "starting_structure": "a calculated one, made by putting other elements into a structure from the Materials Project or the Crystallography Open Database and relaxing it with the learned potential PET-OMat"}, "ground_state": {"method": "r²SCAN", "program": "dft", "energy_above_hull_meV_per_atom": 3, "band_gap_eV": 1.15, "magnetic_order": "antiferromagnetic"}, "notes_on_the_results": {"notes": ["The remaining notes are on the crystal's structure and ground state.", "The ground state leaves out spin–orbit coupling, which is strong on Rh, and can change or remove the moments, and with them the order and any gap."]}, "run_times": {"this_property": ["HSE06 single point with band energies (18 atoms, 24 k-points, bands at 6 k-points, spin-polarised): 20 s on 16 vCPUs (AMD EPYC)."]}}